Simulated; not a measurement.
{"formula": "Ca2Pd6P", "space_group": "C2/m", "property": "Bader charges", "method": {"name": "r²SCAN, with Bader's analysis of the density", "program": "our DFT code", "known_error": "In our tests on over 100 crystals, our DFT code's and VASP's mean charges of an element differed by 0.01 e in the median, and by about 0.3 e at most, in perchlorates, where our DFT code's match a calculation with all the electrons."}, "notes": ["Sites are numbered by element in the order of the structure's list, and are given only where an element's atoms differ by 0.05 e or more.", "A Bader charge is not an oxidation state: in a salt it's usually smaller, and in an alloy it also counts how the atoms share the space.", "Our own script averages the atoms' charges, and gives any maximum of the density on a bond between two like atoms of a non-metal or metalloid to those atoms.", "Electrons between the atoms, as in an electride, count as an atom's unless the density has a maximum there."], "values": {"mean_charges_e": {"Ca": 1.39, "Pd": -0.46, "P": -0.01}, "charges_of_unlike_sites_e": {"Pd1": -0.4, "Pd2": -0.49}, "mean_basin_volumes_Å3": {"Ca": 12.6, "Pd": 19.6, "P": 13.6}}, "structure": {"cell": {"a": 10, "b": 5.705, "c": 5.714, "beta": 106.33}, "sites": [["Ca", "4i", 0.3654, 0, 0.1851], ["Pd", "4i", 0.1208, 0, 0.7093], ["Pd", "8j", 0.1365, 0.254, 0.2945], ["P", "2a", 0, 0, 0]], "relaxed_in": "r²SCAN", "starting_structure": "a calculated one from the Alexandria database"}, "ground_state": {"method": "r²SCAN", "program": "our DFT code", "energy_above_hull_meV_per_atom": 82, "magnetic_order": "none"}, "notes_on_the_results": {"notes": ["The remaining notes are on the crystal's structure and ground state.", "The crystal lies 82 meV per atom above another structure of this formula, one built by analogy with a form of Ca₂Pd₆Si, in space group R-3m."]}, "run_times": {"this_property": ["Our DFT code, r²SCAN single point with Bader charges (9 atoms, 567 k-points): 8 s on 16 vCPUs (AMD EPYC)."]}}